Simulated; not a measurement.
{"formula": "KAc2(IO6)(O2)", "space_group": "P2/m", "property": "electric field gradients and quadrupole couplings", "method": {"name": "r²SCAN", "program": "dft", "known_error": "In our tests on 74 crystals, 83 quadrupole couplings of various elements lay typically 10% from the measured ones, and within 25% four times in five, though small ones can be far off."}, "notes": ["The gradients are for atoms at rest. Vzz is the tensor's principal value of largest size. A coupling is the size of eQVzz/h, for the isotope's tabulated quadrupole moment Q (Stone, IAEA, INDC(NDS)-0833, 2021). A site's number counts its element's sites in the structure's order.", "Spin–orbit coupling is left out, which can move the gradients at and beside I. In our tests it moved some heavy elements' by next to nothing, and Bi's in Bi₂Se₃ by over half.", "We haven't compared a gradient at Ac with measurement, so the known error doesn't cover it.", "The remaining notes are on the crystal's structure and ground state.", "The gap in r²SCAN is typically 20 to 30% too narrow, by our tests."], "structure": {"cell": {"a": 4.523, "b": 5.438, "c": 7.564, "beta": 105.12}, "sites": [["K", "1a", 0, 0, 0], ["Ac", "2n", 0.3819, 0.5, 0.7149], ["I", "1c", 0, 0, 0.5], ["O", "2m", 0.3181, 0, 0.7176], ["O", "2n", 0.162, 0.5, 0.998], ["O", "4o", 0.1803, 0.2575, 0.3967]], "relaxed_in": "r²SCAN", "starting_structure": "a calculated one from the Alexandria database"}, "values": {"sites": {"K": {"Vzz_1e21_V_per_m2": 2.61, "asymmetry": 0.09, "isotope": "39K", "quadrupole_coupling_size_MHz": 3.81, "highest_NQR_line_MHz": 1.91}, "Ac": {"Vzz_1e21_V_per_m2": -7.9, "asymmetry": 0.77}, "I": {"Vzz_1e21_V_per_m2": -3.47, "asymmetry": 0.21, "Vzz_axis": "towards a neighbouring O", "isotope": "127I", "quadrupole_coupling_size_MHz": 57.7, "highest_NQR_line_MHz": 17.2}, "O1": {"Vzz_1e21_V_per_m2": 14.8, "asymmetry": 0.32, "isotope": "17O", "quadrupole_coupling_size_MHz": 9.15, "highest_NQR_line_MHz": 2.69}, "O2": {"Vzz_1e21_V_per_m2": 30.1, "asymmetry": 0.06, "isotope": "17O", "quadrupole_coupling_size_MHz": 18.6, "highest_NQR_line_MHz": 5.58}, "O3": {"Vzz_1e21_V_per_m2": 13.6, "asymmetry": 0.15, "isotope": "17O", "quadrupole_coupling_size_MHz": 8.45, "highest_NQR_line_MHz": 2.52}}}, "ground_state": {"method": "r²SCAN", "program": "dft", "energy_above_hull_meV_per_atom": 34, "magnetic_order": "none"}, "notes_on_the_results": {"notes": ["By Löwdin's projections, I's p orbital along the axis of Vzz holds 0.82 electrons, and the two across it 0.83 each on average. These counts move charge from anions to cations, so they compare only between sites with like neighbours, and to about 0.03 electron. In our tests an imbalance of under 0.2 electron followed the gradient poorly."]}, "run_times": {"this_property": ["r²SCAN single point with electric field gradients (12 atoms, 216 k-points): 22 s on 4 vCPUs (Intel Xeon).", "r²SCAN single point (12 atoms, 216 k-points): 50 s on 4 vCPUs (Intel Xeon).", "Together these used 4.8 vCPU-minutes."]}}